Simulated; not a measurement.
{"formula": "Sr2LaBiO6", "space_group": "P2_1/c", "property": "band gap", "method": {"name": "HSE06, without phonons or spin–orbit coupling, but for the values that name the coupling", "program": "dft", "known_error": "In our tests on 150 semiconductors to which it gave 1 to 4 eV, HSE06 missed the measured gap by 0.3 eV on average, and was up to about 1 eV too narrow in ionic ones."}, "notes": ["The change that spin–orbit coupling makes to the gap is from HSE06 made self-consistent with it.", "Coordinates of k are in the reciprocal axes of the conventional cell."], "caution": "The crystal's structure or ground state is in some doubt; see the notes after the results.", "values": {"band_gap_eV": 3.49, "gap_type": "indirect", "valence_top_at": "zone-boundary point k = (0.5, 0, 0)", "conduction_bottom_at": "Γ", "least_direct_gap_eV": 3.87, "least_direct_gap_at": "Γ", "band_gap_with_spin_orbit_eV": 3.49, "least_direct_gap_with_spin_orbit_eV": 3.91}, "structure": {"cell": {"a": 5.987, "b": 6.183, "c": 10.443, "beta": 124.69}, "sites": [["Sr", "4e", 0.2626, 0.0492, 0.7485], ["La", "2a", 0, 0, 0], ["Bi", "2d", 0.5, 0, 0.5], ["O", "4e", 0.1605, 0.0466, 0.2674], ["O", "4e", 0.2679, 0.6881, 0.0521], ["O", "4e", 0.3796, 0.2183, 0.062]], "relaxed_in": "r²SCAN", "starting_structure": "a calculated one from the Materials Project"}, "ground_state": {"method": "r²SCAN", "program": "dft", "energy_above_hull_meV_per_atom": 0, "band_gap_eV": 2.51, "band_gap_with_spin_orbit_eV": 2.53, "magnetic_order": "none"}, "notes_on_the_results": {"notes": ["The remaining notes are on the crystal's structure and ground state.", "Learned potentials relaxed some other structures of this formula and put them higher, and DFT didn't calculate them, so one may still be lower."]}, "run_times": {"this_property": ["HSE06 single point with band energies, 2 runs (20 atoms): 1.7 min (12 k-points, bands at 1 k-point) and 2.2 min (36 k-points, bands at 3 k-points) on 16 vCPUs.", "HSE06+SOC single point with band energies (20 atoms, 12 k-points, bands at 1 k-point): 5.1 min on 32 vCPUs (Intel Xeon).", "Together these used 3.8 vCPU-hours."]}}